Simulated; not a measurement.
{"formula": "CdZnSe2", "space_group": "Pnma", "property": "point defect", "of": {"defect": "Se vacancy", "site": ["Se", "4c", 0.163, 0.25, 0.6846]}, "method": {"name": "r²SCAN+rVV10 supercell at one k-point, searched from several starting structures in PBEsol, corrected for its size, and set against HSE06's band edges", "program": "VASP 6.6.1, with our DFT code for the band edges and the permittivity, and pydefect 0.10.1 for the correction", "known_error": "Seven anion vacancies' levels were 0.6 eV from measured ones on average; formation energies were 0.5 eV off for Schottky and Frenkel pairs, nearly all in halides, and a like calculation of neutral oxygen vacancies was 0.8 eV off."}, "notes": ["Only the nearest neighbours are listed, so longer bonds may be left out.", "The remaining notes are on the crystal's structure and ground state.", "The gap in r²SCAN+rVV10 is typically 20 to 30% too narrow, by our tests."], "caution": "Some of these results are doubtful; see the notes after them.", "structure": {"cell": {"a": 6.739, "b": 3.949, "c": 14.593}, "sites": [["Cd", "4c", 0.1737, 0.25, 0.0909], ["Zn", "4c", 0.3036, 0.25, 0.8374], ["Se", "4c", 0.163, 0.25, 0.6846], ["Se", "4c", 0.2877, 0.25, 0.4305]], "relaxed_in": "r²SCAN+rVV10", "starting_structure": "a calculated one from the Alexandria database"}, "values": {"stable_charges": null, "transition_levels": null, "formation_energy_with_fermi_level_at_valence_band_top_eV": null, "formation_energy_with_fermi_level_in_mid_gap_eV": null}, "ground_state": {"method": "r²SCAN+rVV10", "program": "our DFT code", "energy_above_hull_meV_per_atom": 85, "magnetic_order": "none"}, "notes_on_the_results": {"notes": ["Charges from +2 to 0 were calculated, in a supercell of 64 atoms whose images lie 10.4 Å apart. There, at one mean-value k-point, away from Γ, VASP relaxed eight defect structures with PBEsol, and then, with r²SCAN+rVV10, the best at each charge that the defect held. A relaxation stops, often at its first step in the second functional, once it is predicted to gain under 4 meV more in the first or 8 meV in the second, and that gain is counted. One that runs out of steps may have up to 50 meV left. The size correction (after Kumagai and Oba) uses a static permittivity of 9.9 to 17.5 by axis. Of two sites it is on the one that is lowest at a charge of +2, by 0.07 eV in PBEsol. Its other charges were started only there, and on another site its levels may differ.", "The band edges are HSE06's, by our DFT code, 1.6 eV apart. Aligned by the mean electrostatic potential, HSE06's valence-band top lies 0.27 eV below r²SCAN+rVV10's, and its conduction-band bottom 0.20 eV above r²SCAN+rVV10's, whose gap is 1.09 eV with the supercell's settings. Unless it is said below, a deep level stays put while those edges move, so its depth changes by that edge's shift.", "The defect's levels aren't settled, since at a charge of +1 and 0 the whole cell rearranged.", "The study goes on without counting those runs of the defect, so none of the numbers below is settled. Started from the distortion around one of the defect's states, the perfect supercell falls by 2.19 eV in PBEsol, and each state's energy may hold a gain of that kind. As the Fermi level rises through the gap, the defect's charge goes from +2 to 0. (+2/0) lies 0.76 eV above the valence-band top and 0.81 eV below the conduction-band bottom. It takes more than one electron at once (negative U), and there the charge +1 lies 0.46 eV higher.", "At a charge of +2, its 2 nearest Zn (at first 2.43 Å away) move about 0.7 Å outwards, and its 2 nearest Cd (at first 2.64 Å away) move about 0.35 Å outwards. At a charge of 0, one Cd atom nearby moves 1.0 Å towards the site, and then has 2 Se at 2.67 to 2.74 Å, 1 Cd at 2.80 Å and 1 Zn at 2.83 Å, while one other Cd atom moves 1.0 Å towards the site.", "Formation energy, not settled: 1.16 eV with the Fermi level in mid-gap (−0.37 eV at the valence-band top and 1.16 eV at the conduction-band bottom), under the conditions of growth that favour the defect most, with a chemical potential, counted from the element at 0 K, of −1.45 eV for Se, in equilibrium with elemental Cd and solid CdSe from the Materials Project. Under the conditions that favour it least, it costs 1.45 eV more. Where the energy is below zero, the defect would form until it had moved the Fermi level. These energies put the crystal 85 meV per atom above its competing phases of other formulas, so it is taken as level with them, which narrows the chemical potentials' range or fixes them.", "At a charge of +1 the defect can capture a hole from the valence-band top, which frees 1.22 eV. Its luminescence isn't settled, since its levels aren't, so these numbers are only for information. The atoms then move, by 15.3 amu^½ Å in mass-weighted distance, and give 1.23 eV to phonons, which is more than that, so it gives off no light. Of that relaxation, 0.16 eV is the correction for the cell's size, mostly for the ions' polarisation beyond it. The motion and its forces are only those within the cell. By the forces that set off that motion, the phonons' mean energy is 8 meV, and so the Huang–Rhys factor is 147. The two states' parabolas cross 0.00 eV up, which is the classical barrier to capture without light. Any error in HSE06's gap passes into these energies. This capture is at the level (+2/+1), 1.22 eV above the valence-band top and 0.35 eV below the conduction-band bottom. That isn't among the levels above, since the state at a charge of +1 misses being stable by 0.46 eV where it comes nearest. In that state, with one unpaired electron and 55% of the atoms' spin on two Cd and one Se, its 2 nearest Zn (at first 2.43 Å away) move about 0.65 Å outwards, and its 2 nearest Cd (at first 2.64 Å away) move about 0.5 Å inwards.", "At a charge of +1 and 0 at least one starting structure didn't settle, or rearranged the whole cell, and is left out. No run was made at a negative charge, since the search stops where PBEsol shows no level of the defect's own for more electrons, so such a state isn't ruled out. Not every starting structure settled in the search for a distortion that traps an electron at a charge of +2, so a lower state at a charge of +1 may have been missed.", "These further numbers aren't settled. States at a charge of +1 and 0 aren't counted, since the whole cell rearranged. If they are counted, then by r²SCAN+rVV10's own states, at +2, +1 and 0, (+1/0) lies 0.25 eV above the valence-band top. The formation energy in mid-gap is then −0.88 eV, under the conditions of growth that favour the defect most. At a charge of +1 the search for a trapped electron found one that is bound by 0.25 eV, but its level reached the gap's other edge, where this method can't follow it. The distortion that traps the electron costs 0.94 eV, so that its light would peak at 0.37 eV.", "The remaining notes are on the crystal's structure and ground state.", "Another structure of this formula, one built by analogy in space group I-42d, lies 81 meV per atom below the crystal."]}, "run_times": {"this_property": ["Our DFT code, r²SCAN single point, 2 runs (16 atoms): 16 s (24 k-points) and 39 s (112 k-points) on 4 vCPUs (AMD EPYC).", "Our DFT code, r²SCAN single point with band energies (16 atoms, 24 k-points, bands at 57 k-points): 14 s on 16 vCPUs (AMD EPYC).", "Our DFT code, r²SCAN single point with band energies (16 atoms, 24 k-points, bands at 4 k-points): 17 s on 4 vCPUs (AMD EPYC).", "Our DFT code, HSE06 single point (16 atoms, 40 k-points): 89 s on 32 vCPUs (Intel Xeon).", "Our DFT code, r²SCAN single point with band energies (16 atoms, 64 k-points, bands at 4 k-points): 16 s on 4 vCPUs (AMD EPYC).", "Our DFT code, r²SCAN DFPT Γ-point phonons, permittivity and Born charges with their ground state (16 atoms, 64 k-points, 512-point k-mesh for the density and further k-points of its own for the field's response): 7.9 min on 16 vCPUs (Intel Xeon).", "pydefect, finite-size charge corrections, 13 runs: 2 to 4 s each on 4 vCPUs, summing to 38 s.", "Its runs, timed or not, include those on the perfect crystal, and any on an element, but not those behind its hull of competing phases."]}}